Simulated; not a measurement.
{"formula": "C9H8N4", "space_group": "P4_2/n", "property": "refractive index and optical absorption", "method": {"name": "r²SCAN+rVV10 by independent particles, moved to HSE06's gap, without excitons, local fields, phonons or spin–orbit coupling", "program": "dft", "known_error": "In our tests on three crystals of molecules or rare-gas atoms the refractive index was 6 to 9% too high, partly because their relaxed cells are denser than the measured ones."}, "notes": ["The onsets rest on HSE06's gap, which is too narrow in such crystals, and leave out excitons, which lower a real edge and so take back much of that error, or reverse it. In our two tests, that gap lay 0.3 and 0.4 eV above the measured edge of absorption.", "The remaining notes are on the crystal's structure and ground state.", "In a crystal of molecules, the gap in r²SCAN+rVV10 was typically 35 to 45% narrower than by G₀W₀ in our tests."], "structure": {"origin_choice": 2, "cell": {"a": 8.236, "c": 6.561}, "sites": [["C", "2a", 0.25, 0.25, 0.25], ["C", "8g", 0.0343, 0.6973, 0.1255], ["C", "8g", 0.1356, 0.3532, 0.3822], ["H", "8g", 0.0556, 0.2752, 0.4722], ["H", "8g", 0.0609, 0.4311, 0.2855], ["N", "8g", 0.0457, 0.2243, 0.9831]], "relaxed_in": "r²SCAN+rVV10", "starting_structure": "a measured one from the Crystallography Open Database"}, "values": {"refractive_index_at_long_wavelengths": 1.63, "electronic_permittivity": 2.65, "refractive_index_at_589_nm": 1.65, "refractive_index_at_589_nm_by_polarisation": {"across c": 1.64, "along c": 1.66}, "birefringence_at_long_wavelengths": 0.027, "birefringence_at_589_nm": 0.028, "abbe_number": 49, "onset_of_direct_absorption_at_1_per_μm_eV": 7.44, "onset_above_band_gap_eV": 0.07, "onset_of_direct_absorption_at_10_per_μm_eV": 7.52, "direct_absorption_at_589_nm_per_μm": 0, "efficiency_of_an_ideal_solar_cell_0.5_μm_thick_by_direct_absorption_percent": 0.0}, "ground_state": {"method": "r²SCAN+rVV10", "program": "dft", "energy_above_hull_meV_per_atom": 484, "magnetic_order": "none"}, "notes_on_the_results": {"notes": ["Every transition is moved up by 1.21 eV, which makes the least direct gap 7.38 eV, as in HSE06. That is also its band gap, to within 0.02 eV.", "The transition across r²SCAN+rVV10's least direct gap, at Γ, is forbidden or nearly so: its Kane energy 2|p|²/m is under 0.01 eV. The first transition at that point whose mean Kane energy is 1 eV or more lies 0.32 eV higher.", "The polarisations' onsets lie close together: their spread, from where one reaches 1 per μm to where all do, is 0.02 eV.", "Up to 14 eV, the mean ε₂, smoothed by 0.1 eV, has peaks of 5.8 at 8.7 eV and 2.4 at 12.5 eV."]}, "run_times": {"this_property": ["HSE06 single point with band energies (42 atoms, 3×3×3 k-mesh, bands at 7 k-points): 22 s on 16 vCPUs (AMD EPYC).", "r²SCAN+rVV10 single point with independent-particle optics (42 atoms, 54 k-points, 176 bands, k·p interpolation between the k-points): 20 s on 16 vCPUs (AMD EPYC).", "r²SCAN+rVV10 single point with independent-particle optics (42 atoms, 54 k-points, 1 k-point for the optics, 76 empty bands): 13 s on 16 vCPUs (AMD EPYC).", "Together these used 15 vCPU-minutes."]}}